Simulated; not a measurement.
{"series": "Guests making the same hops into vacancies of amorphous Ru₅₀Ti₅₀, in which only the guest changes", "guest": "Ru", "host": "amorphous Ru₅₀Ti₅₀", "what": "One Ru atom on a site of Ru or Ti, hopping into a vacancy of that site's element beside it. A real glass needn't diffuse by vacancies, which can close up, above all when it's warm.", "method": "Plane-wave PAW DFT in our DFT code, in neutral cells at the host's own lattice, with a Gaussian smearing of 0.1 eV and no vibrational terms. r²SCAN relaxed the atoms to about 0.025 eV/Å, and ran climbing-image elastic bands to 0.06, at the one k-point (¼, ¼, ¼) and without the program's default test that a top has only one unstable direction. Its energies are single points with a search for lower electronic states, on a shifted 2×2×2 mesh, with a smooth cutoff centred on 510 eV, and are extrapolated to no smearing. PBEsol and RPBE have the same structures, scaled to the host's volume in that functional, with no relaxation or search of their own, so a very low barrier can come out negative. They start from r²SCAN's state, or for a foreign guest from V to Ni afresh, with a moment on it.", "search": "The learned potential PET-MAD-S 1.6 tried 24 random vacancies, each with up to three of its nearest like atoms. 20 stayed open at both ends of a hop with a barrier, and each took its easiest such hop. r²SCAN ran 12 of them for the host's own atom, and these are among those that it confirmed. So they aren't a fair sample of all its sites, and probably favour that atom over a guest. A guest starts from that atom's band. The potential also relaxed three bowed paths for it, and r²SCAN ran the lowest that went another way, if that was about as low. Other neighbours' hops, and the vacancy's way back round the guest, weren't tried.", "definitions": "The substitution energy is that of exchanging a host atom for the guest, with both elements as reservoirs. It and the binding count from any lower state to which the host relaxed once its atom was put back (host_settled_by_eV). A vacancy's formation energy is against its own element too. The binding is positive where the guest makes the vacancy cheaper to form. The barrier is the path's top over its start. The activation over the host's own atom is the guest's barrier, less that atom's on the same hop and less the binding. An element's reference is its crystal, relaxed in each functional: hexagonal close-packed Ru; hexagonal close-packed Ti. A rate is (kT/h) exp(−barrier/kT), with that prefactor assumed, for a guest that is already at the start. It ignores the hop back, and so is no rate of diffusion. Neighbours lie within 0.45 Å of the sum of the two covalent radii. Charges and volumes are Bader's, and are null where the program warned of unstable basins at or beside the guest, and for Be, whose charges proved erratic. Moments are Hirshfeld's, and in a host that is otherwise no magnet a small one on the cell alone may be an artefact. atoms_near lists those within 3.6 Å of the guest, by their x, y and z from it in Å. band is at the one k-point, and gives each image's distance of the guest from its start in Å, and its energy in eV. Of the other bands, an unfinished one was usually stopped as too high, so its top is no saddle, and one to no well ends under 0.05 eV below its top. band's_warnings are the program's own codes. estimated_change_at_a_relaxed_volume_eV comes from the pressures and the bulk modulus, and isn't included in any value.", "lab_check": "This missed its check. In 14 cases in glasses of metals alone, changes between guests in the main method's mean activation over the host's own atom were set against those in measured activation energies of diffusion (Hahn et al., 1987; Dörner and Mehrer, 1991; Sharma et al., 1994; Faupel et al., 2003). They were off by a mean of 0.28 eV, or 99% of their measured size, and 3 of the 6 over 0.3 eV had the right sign. No barrier, binding, substitution energy or vacancy's energy was checked by itself.", "known_errors": "Sites differ, and one guest's barriers in one host scatter by a median 60% of their mean. A missed path leaves a barrier too high. Twice as many bowed paths from another seed moved 48 barriers by a mean of 0.000 eV (0.0% of their mean size). Going from the one k-point to the mesh moved 1309 barriers of voids and vacancies by a mean of 0.05 eV (5% of their mean size), and a 3×3×3 mesh then moved 16 voids' barriers by a mean of 0.02 eV (1% of their mean size). VASP's r²SCAN, on the same structures, differed from 23 barriers by a mean of 0.005 eV (0.5% of their mean size). The test of a top's order left 13 voids' barriers unchanged, 12 of them in metallic glasses. Three more, in trial cells of nitrides, gave no comparison, as the repeat found a lower start. No larger cell was tried.", "the_host": {"cells": "3 periodic cells with no surface, chosen from four or five for a low energy and no strong Bragg peak, though so small a cell can be partly ordered or demixed. Learned potentials quenched them from the melt (NEP89, under 1 GPa, at about 100 K/ps; PET-MAD-S 1.6 at about 100 and 2000 K/ps). The learned PET-MAD-S 1.6 annealed each briefly and kept whichever of 510 or more local disturbances, swaps of unlike atoms among them, lowered it, and r²SCAN relaxed it to about zero stress. Such a glass can still settle further, and a deposited film can be more porous, less pure or crystalline.", "atoms_in_a_cell": {"Ru": 50, "Ti": 50}, "in_r²SCAN_without_spin": {"density_g_cm3": 8.17, "one_cell's_rough_bulk_modulus_GPa": 200, "states_at_the_Fermi_level_per_eV_and_atom": 0.7, "mean_Bader_charges_e": {"Ru": -1.29, "Ti": 1.29}}}, "over_the_hops": {"on_Ru_sites": {"barrier_eV": {"count": 3, "mean": {"PBEsol": 0.69, "RPBE": 0.67}, "r²SCAN's_range": [0.7, 0.74], "r²SCAN's_standard_error": 0.01, "methods'_agreement_beyond_0.05_eV": {"on_each_member's_sign": {"agree": 3, "disagree": 0}, "on_each_pair's_order": {"agree": 0, "disagree": 0, "too_close_to_tell": 3}}}}, "on_Ti_sites": {"substitution_energy_eV": {"count": 1, "mean": {"r²SCAN": 0.94, "PBEsol": 0.87, "RPBE": 0.81}, "methods'_agreement_beyond_0.05_eV": {"on_each_member's_sign": {"agree": 1, "disagree": 0}}}, "binding_to_the_vacancy_eV": {"count": 1, "mean": {"r²SCAN": 0.1, "PBEsol": 0.03, "RPBE": 0.04}, "methods'_agreement_beyond_0.05_eV": {"on_each_member's_sign": {"agree": 0, "disagree": 0, "too_close_to_tell": 1}}}, "barrier_eV": {"count": 1, "mean": {"r²SCAN": 1.4, "PBEsol": 1.35, "RPBE": 1.22}, "methods'_agreement_beyond_0.05_eV": {"on_each_member's_sign": {"agree": 1, "disagree": 0}}}, "activation_over_the_host's_own_atom_eV": {"count": 1, "mean": {"PBEsol": 0.37}, "methods'_agreement_beyond_0.05_eV": {"on_each_member's_sign": {"agree": 1, "disagree": 0}}}}}, "hops": [{"hop": 1, "cell": 1, "between_sites_of": "Ru", "barrier_eV": {"r²SCAN": 0.7, "RPBE": 0.68}, "end_over_start_eV": {"r²SCAN": 0.34, "PBEsol": 0.38, "RPBE": 0.37}, "vacancy's_formation_energy_with_no_guest_eV": {"r²SCAN": 1.43, "PBEsol": 1.34, "RPBE": 1.22}, "log10_of_the_hop's_rate_per_s": {"100 °C": {"r²SCAN": 3.4, "PBEsol": 3.0, "RPBE": 3.7, "spread": 0.7}, "400 °C": {"r²SCAN": 7.9, "PBEsol": 7.7, "RPBE": 8.1, "spread": 0.4}}, "in_r²SCAN": {"at_the_start": {"neighbours": {"Ru": {"count": 2, "shortest_Å": 2.59, "mean_Å": 2.68}, "Ti": {"count": 9, "shortest_Å": 2.52, "mean_Å": 2.84}}, "charge_e": -1.74, "volume_Å³": 24.1, "moment_μB": 0.0, "atoms_near": "Ti -2.26 -0.89 -0.67; Ru 1.69 -1.91 -0.46; Ti -1.64 -0.32 2.07; Ti -0.77 1.29 -2.28; Ti 0.52 1.64 2.14; Ru 2.63 0.65 0.54; Ti -0.08 -1.66 -2.31; Ti 2.22 0.21 -1.95; Ti 0.70 2.86 -0.29; Ti -2.26 1.95 0.57; Ti -0.47 -2.97 0.48"}, "at_the_top": {"neighbours": {"Ru": {"count": 4, "shortest_Å": 2.62, "mean_Å": 3.01}, "Ti": {"count": 7, "shortest_Å": 2.36, "mean_Å": 2.92}}, "charge_e": -1.3, "volume_Å³": 23.3, "moment_μB": 0.0, "atoms_near": "Ti -1.87 0.30 1.41; Ti 0.47 2.07 1.38; Ti -2.15 -0.40 -1.41; Ru 1.67 -1.48 -1.37; Ti -0.44 -2.69 -0.39; Ru 2.65 1.13 -0.29; Ru 1.24 -2.35 1.79; Ru -1.59 -2.01 2.11; Ti -2.28 2.45 -0.22; Ti -0.04 -1.22 -3.14; Ru 2.43 0.22 2.36; Ti 0.20 -0.62 3.39; Ti 0.74 3.31 -1.08; Ti 3.26 -1.31 0.69"}, "moving_most_across_the_top": "the guest", "at_the_end": {"neighbours": {"Ru": {"count": 5, "shortest_Å": 2.62, "mean_Å": 2.8}, "Ti": {"count": 6, "shortest_Å": 2.37, "mean_Å": 2.7}}, "charge_e": -1.18, "volume_Å³": 20.7, "moment_μB": 0.0}, "jump_Å": 1.73, "neighbours_left_behind": 5, "other_atoms_that_moved_over_1_Å": [], "band": [[0.0, 0.0], [0.2, 0.1], [0.6, 0.49], [0.9, 0.65], [1.3, 0.59], [1.5, 0.49], [1.7, 0.38], [1.7, 0.33]], "moved_with_spin": false, "rise_in_the_cell's_pressure_from_start_to_top_GPa": 0.21, "estimated_change_at_a_relaxed_volume_eV": {"barrier": 0.01}}}, {"hop": 2, "cell": 1, "between_sites_of": "Ru", "barrier_eV": {"r²SCAN": 0.74, "PBEsol": 0.69, "RPBE": 0.67}, "end_over_start_eV": {"r²SCAN": 0.27, "PBEsol": 0.3, "RPBE": 0.27}, "vacancy's_formation_energy_with_no_guest_eV": {"r²SCAN": 1.45, "PBEsol": 1.38, "RPBE": 1.3}, "log10_of_the_hop's_rate_per_s": {"100 °C": {"r²SCAN": 2.8, "PBEsol": 3.6, "RPBE": 3.9, "spread": 1.1}, "400 °C": {"r²SCAN": 7.6, "PBEsol": 8.0, "RPBE": 8.1, "spread": 0.5}}, "in_r²SCAN": {"at_the_start": {"neighbours": {"Ru": {"count": 4, "shortest_Å": 2.76, "mean_Å": 3.11}, "Ti": {"count": 8, "shortest_Å": 2.52, "mean_Å": 2.74}}, "charge_e": -1.7, "volume_Å³": 23.7, "moment_μB": 0.0, "atoms_near": "Ti -1.13 2.12 0.75; Ti -2.17 -0.63 1.19; Ti 0.81 1.61 -1.88; Ti 2.57 0.36 0.36; Ti 0.77 -1.67 1.92; Ti 0.59 -2.41 -1.06; Ru -0.51 -0.57 -2.65; Ti -2.38 0.27 -1.51; Ru -1.98 -2.21 -0.77; Ru 2.21 -0.78 -2.30; Ru 1.92 2.74 0.22; Ti -0.57 0.76 3.32"}, "at_the_top": {"neighbours": {"Ru": {"count": 1, "shortest_Å": 2.88, "mean_Å": 2.88}, "Ti": {"count": 9, "shortest_Å": 2.31, "mean_Å": 2.82}}, "charge_e": -1.76, "volume_Å³": 24.8, "moment_μB": 0.0}, "moving_most_across_the_top": "the guest", "at_the_end": {"neighbours": {"Ru": {"count": 3, "shortest_Å": 2.83, "mean_Å": 2.94}, "Ti": {"count": 8, "shortest_Å": 2.39, "mean_Å": 2.74}}, "charge_e": -1.71, "volume_Å³": 23.7, "moment_μB": 0.0}, "jump_Å": 2.29, "neighbours_left_behind": 6, "other_atoms_that_moved_over_1_Å": [], "band": [[0.0, 0.0], [0.4, 0.34], [0.9, 0.68], [1.3, 0.63], [1.6, 0.61], [2.0, 0.4], [2.3, 0.26]], "moved_with_spin": false, "rise_in_the_cell's_pressure_from_start_to_top_GPa": 0.0, "estimated_change_at_a_relaxed_volume_eV": {"barrier": 0.0}}}, {"hop": 3, "cell": 2, "between_sites_of": "Ru", "end_over_start_eV": {"r²SCAN": -0.37, "PBEsol": -0.33, "RPBE": -0.32}, "vacancy's_formation_energy_with_no_guest_eV": {"PBEsol": 1.84, "RPBE": 1.68}, "log10_of_the_hop's_rate_per_s": {"100 °C": {"r²SCAN": 3.1, "PBEsol": 4.0, "RPBE": 4.0, "spread": 0.9}, "400 °C": {"r²SCAN": 7.7, "PBEsol": 8.2, "RPBE": 8.2, "spread": 0.5}}, "in_r²SCAN": {"at_the_start": {"neighbours": {"Ru": {"count": 7, "shortest_Å": 2.54, "mean_Å": 2.83}, "Ti": {"count": 4, "shortest_Å": 2.48, "mean_Å": 2.58}}, "charge_e": -0.81, "volume_Å³": 18.5, "moment_μB": 0.0, "cell's_moment_μB": 1.0, "atoms_near": "Ti 1.04 0.22 2.24; Ru -2.39 -0.86 0.13; Ti 0.72 2.45 0.18; Ti 1.81 -1.82 -0.22; Ti -1.47 -0.09 -2.25; Ru 0.65 1.42 -2.19; Ru -1.48 1.09 2.05; Ru -0.52 -2.77 -0.08; Ru 2.78 0.77 -0.08; Ru -1.17 -1.54 2.36; Ru 0.68 -1.55 -2.56"}, "at_the_top": {"neighbours": {"Ru": {"count": 5, "shortest_Å": 2.48, "mean_Å": 2.88}, "Ti": {"count": 6, "shortest_Å": 2.38, "mean_Å": 2.84}}, "charge_e": -0.98, "volume_Å³": 20.7, "moment_μB": 0.0, "atoms_near": "Ti 1.59 1.76 -0.14; Ru -1.65 -1.84 0.13; Ti 1.44 -0.67 2.06; Ti -0.65 -1.18 -2.34; Ru -1.29 0.11 2.38; Ru 1.30 0.46 -2.41; Ti -1.65 2.17 0.89; Ti -3.03 -0.01 -0.33; Ru 0.59 2.16 2.21; Ru 3.26 -0.21 -0.20; Ru -0.51 -2.48 2.28; Ti -1.71 1.79 -2.41; Ti 2.38 -2.58 -0.40"}, "moving_most_across_the_top": "the guest", "at_the_end": {"neighbours": {"Ru": {"count": 6, "shortest_Å": 2.63, "mean_Å": 2.86}, "Ti": {"count": 6, "shortest_Å": 2.49, "mean_Å": 2.72}}, "charge_e": -1.05, "volume_Å³": 20.0, "moment_μB": 0.0}, "jump_Å": 2.38, "neighbours_left_behind": 6, "other_atoms_that_moved_over_1_Å": [], "band": [[0.0, 0.0], [0.1, 0.02], [0.2, -0.04], [0.4, 0.03], [0.7, 0.32], [1.2, 0.64], [1.7, 0.36], [2.1, -0.11], [2.3, -0.41], [2.4, -0.47], [2.4, -0.43]], "band's_warnings": ["neb_end_point"], "moved_with_spin": false, "rise_in_the_cell's_pressure_from_start_to_top_GPa": -0.12, "estimated_change_at_a_relaxed_volume_eV": {"barrier": 0.0}}}, {"hop": 4, "cell": 3, "between_sites_of": "Ti", "barrier_eV": {"r²SCAN": 1.4, "PBEsol": 1.35, "RPBE": 1.22}, "end_over_start_eV": {"r²SCAN": 0.32, "PBEsol": 0.3, "RPBE": 0.25}, "substitution_energy_eV": {"r²SCAN": 0.94, "PBEsol": 0.87, "RPBE": 0.81}, "binding_to_the_vacancy_eV": {"r²SCAN": 0.1, "PBEsol": 0.03, "RPBE": 0.04}, "activation_over_the_host's_own_atom_eV": {"PBEsol": 0.37}, "vacancy's_formation_energy_with_no_guest_eV": {"r²SCAN": 2.28, "PBEsol": 2.26, "RPBE": 2.06}, "log10_of_the_hop's_rate_per_s": {"100 °C": {"r²SCAN": -6.0, "PBEsol": -5.3, "RPBE": -3.6, "spread": 2.4}, "400 °C": {"r²SCAN": 2.7, "PBEsol": 3.1, "RPBE": 4.0, "spread": 1.3}}, "in_r²SCAN": {"with_no_vacancy": {"distance_from_the_site_Å": 0.1, "neighbours": {"Ru": {"count": 7, "shortest_Å": 2.53, "mean_Å": 2.7}, "Ti": {"count": 6, "shortest_Å": 2.44, "mean_Å": 2.99}}, "charge_e": -0.64, "volume_Å³": 17.3, "moment_μB": 0.0}, "at_the_start": {"neighbours": {"Ru": {"count": 7, "shortest_Å": 2.52, "mean_Å": 2.69}, "Ti": {"count": 5, "shortest_Å": 2.44, "mean_Å": 2.98}}, "charge_e": -0.61, "volume_Å³": 17.6, "moment_μB": 0.0, "atoms_near": "Ti -1.90 -1.40 -0.61; Ru 2.42 -0.63 0.31; Ru -0.65 2.36 -0.81; Ru 0.48 -2.56 -0.40; Ru 1.78 1.29 -1.60; Ti 0.56 0.63 2.59; Ru 1.66 2.01 0.90; Ru -1.94 -0.40 1.98; Ru -0.44 -0.01 -2.77; Ti -2.73 1.44 0.47; Ti 0.93 -2.10 2.12; Ti 2.25 -0.91 -2.46"}, "at_the_top": {"neighbours": {"Ru": {"count": 6, "shortest_Å": 2.41, "mean_Å": 2.84}, "Ti": {"count": 4, "shortest_Å": 2.49, "mean_Å": 2.76}}, "charge_e": -0.72, "volume_Å³": 19.0, "moment_μB": 0.0, "atoms_near": "Ru -1.05 -1.73 1.32; Ti 1.64 -0.20 1.86; Ru -0.28 1.39 -2.06; Ti -2.47 0.38 -0.43; Ru 2.20 1.37 -0.15; Ti -0.62 -1.91 -1.65; Ru 2.71 -1.27 -0.58; Ru -0.69 0.96 2.91; Ru -1.88 2.72 -0.25; Ru 2.17 0.43 -2.60; Ti 1.55 -2.91 0.97; Ru 1.52 2.34 2.25; Ru 0.59 3.53 -0.28"}, "moving_most_across_the_top": "the guest", "at_the_end": {"neighbours": {"Ru": {"count": 7, "shortest_Å": 2.58, "mean_Å": 2.66}, "Ti": {"count": 4, "shortest_Å": 2.53, "mean_Å": 2.7}}, "charge_e": -0.67, "volume_Å³": 17.1, "moment_μB": 0.0}, "jump_Å": 3.06, "neighbours_left_behind": 7, "other_atoms_that_moved_over_1_Å": [], "band": [[0.0, 0.0], [0.0, 0.11], [0.1, 0.27], [0.4, 0.3], [0.8, 0.88], [1.4, 1.44], [2.2, 0.97], [2.7, 0.5], [3.0, 0.36], [3.1, 0.21]], "moved_with_spin": false, "rise_in_the_cell's_pressure_from_start_to_top_GPa": 0.22, "estimated_change_at_a_relaxed_volume_eV": {"barrier": 0.02}}}], "run_times": ["r²SCAN relaxations and elastic bands in our DFT code, for a hop into a vacancy, 5 runs (99 atoms): 27 to 46 s each on one H200.", "searches for lower electronic states, and single points in r²SCAN, PBEsol and RPBE, in our DFT code, 8 runs (99 to 100 atoms): 38 to 124 s each on one H200.", "a search for paths on the learned potential PET-MAD-S 1.6 (99 atoms): 1,609 s on 4 vCPUs (AMD EPYC).", "r²SCAN relaxations in our DFT code, of a guest on the host's site (100 atoms): 230 s on 8 vCPUs (AMD EPYC).", "r²SCAN relaxation of an element's crystal in our DFT code, 2 runs (2 atoms): 12 s each on 8 vCPUs (AMD EPYC).", "PBEsol relaxation of an element's crystal in our DFT code, 2 runs (2 atoms): 8 to 9 s each on 8 vCPUs (AMD EPYC).", "RPBE relaxation of an element's crystal in our DFT code, 2 runs (2 atoms): 8 s each on 8 vCPUs (AMD EPYC).", "searches for lower electronic states, and single points in r²SCAN, PBEsol and RPBE, in our DFT code (100 atoms): 43 s on one H100."]}